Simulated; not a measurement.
{"step": "a step that breaks H254–H255 and forms Si109–H255, Si174–N239 and Si174–H254, which the search gave in place of the N vacancy + H₂ → 2 H on its cations, in a cell of charge +1", "site": "a vacancy of N", "place": "0.3 Å into the amorphous Si₃N₄ from interface 1, Si(001) under Si₃N₄", "stack": "Si₃N₄ on Si(001)", "model": "The clean cell has 253 atoms and is 11.5 × 11.5 Å in the plane. It repeats 19 Å of Si and 10 Å of amorphous Si₃N₄, with no vacuum. In the plane the Si has r²SCAN's lattice constant (a = 5.444 Å). The film is one small network of about 2.9 g/cm³, which stands in for the glass. 12% of its atoms are H, which its band edges and permittivity leave out. The channel's atoms with one, two and three bonds to N number 1, 6 and 2 at interface 1, and 2, 5 and 3 at interface 2. The cell has one twofold N atom and one fourfold N atom. The cell is one of 48 networks that were annealed by switching bonds under a model of springs, with 18 H atoms on chosen sorts of site. The learned potential PET-MAD relaxed the lowest, and r²SCAN chose among eight for a low energy, a clean gap, a small field in the channel and a usual density. The cell was aged until 47 anneals and pushes with PET-MAD proposed nothing that r²SCAN put 0.01 eV lower. r²SCAN then relaxed its atoms and its period. A real interface has many local structures, and this is only one.", "method": "Plane-wave PAW DFT in our DFT code, with waves that fade out about a cutoff of 510 eV and end at 561, the one k-point (¼, ¼, ¼) and 0.01 eV of Gaussian smearing. A model of springs sketched routes for this step, with its possible partners and the sides from which they meet. PET-MAD and another learned potential followed those, and proposed 3 routes. The meta-GGA r²SCAN took a single point at each one's top, and relaxed the ends of each, with all atoms free in a fixed lattice. It ran a climbing-image nudged elastic band of five inner images on 2 of them, and the one with about the lowest top is given, with a preference for the named bonds and for low ends. The screened hybrid HSE06 then relaxed that route's ends and band again. The values in the double range-separated hybrid HISS are single points on HSE06's structures. A charge's periodic images are removed by this study's own solution of Komsa and Pasquarello's model for layered dielectrics. A band edge is the bulk's in the same functional, lined up by the potential in its layer. Every functional's start, top and end were solved with a search for lower electronic states. This is one step at one site of one model, and another mechanism can be lower. The energies have no vibrations, tunnelling or temperature.", "known_errors": "Against 10 measured activation energies of H₂'s reaction with dangling bonds and of the H's loss, with zero-point terms, HSE06 was 0.35 eV off on average (16% of their size). That missed our marks, but beat predicting no change between like cases. The others' mean misses were: HISS 0.36 eV (17%), r²SCAN 0.39 eV (18%). At the Si and Ge of a channel, its barriers counted from H₂ in the gas were on average 0.33 eV too low (21%), and its energies to free an H atom 0.48 eV too high (18%). Some of the measured barriers count from H₂ dissolved in the oxide, which could move that first error by 0.1 eV (6%) either way. Those are all in Si, SiGe, SiC or SiO₂, and no other material's, passivant's or step's energy was checked. In 162 cases drawn at random, a wider search from another seed found a top over 0.1 eV lower in r²SCAN for 11, by up to 1.05 eV (65% of its barrier). In 124 cases, VASP's r²SCAN barrier on the same structures differed by 0.01 eV on average (0.9%).", "notes": ["The path was begun for the named step, so a more direct one between these ends can be much lower.", "In HSE06 and r²SCAN the step between the relaxed ends differs from its name, as Si174–N239 also forms and Si181–H254 is parted at both ends."], "conventions": "The reaction energy is the end's less the start's. Each is this route's own local minimum, with the reactants or the products side by side, and their lowest form can lie well under it. Atoms keep their numbers in the clean stack, but for added ones and the site's own H, which follow those, and z runs across the layers. Each near atom is given in one periodic image, so a bond may cross the cell's edge. An IAO charge is an atom's charge in our DFT code's intrinsic atomic orbitals. This thin cell's gap is wider than the bulk's, so it can hold a carrier on atoms that it would leave in a thick layer.", "bonds_in_HSE06": {"broken": ["H254–H255"], "formed": ["Si109–H255", "Si174–N239", "Si174–H254"]}, "barrier_eV": {"HSE06": 0.07, "HISS": 0.05, "r²SCAN": 0.09}, "reverse_barrier_eV": {"HSE06": 2.32, "HISS": 2.59, "r²SCAN": 2.3}, "reaction_energy_eV": {"HSE06": -2.26, "HISS": -2.54, "r²SCAN": -2.21}, "agreement_of_the_functionals": {"spread_of_the_barrier": "0.04 eV, or 57% of HSE06's barrier", "all_give_the_reaction_energy_one_sign": true}, "paths": {"HSE06": {"distance_along_it_angstrom": [0.0, 0.91, 1.52, 2.23, 2.92, 3.64, 4.29], "uncorrected_energy_eV": [0.0, 0.05, 0.07, -0.03, -0.7, -2.04, -2.27], "lengths_angstrom": {"Si109–H255": [2.86, 2.58, 2.33, 1.93, 1.58, 1.47, 1.49], "Si174–N239": [2.44, 2.45, 2.46, 2.42, 2.19, 1.97, 1.92], "Si174–H254": [3.77, 2.95, 2.63, 2.32, 1.78, 1.48, 1.47], "Si181–H254": [3.99, 3.33, 2.96, 2.66, 2.56, 2.77, 2.9], "H254–H255": [0.75, 0.75, 0.76, 0.81, 1.16, 1.78, 2.04]}}, "r²SCAN": {"distance_along_it_angstrom": [0.0, 0.68, 1.56, 2.28, 2.94, 3.6, 4.22], "uncorrected_energy_eV": [0.0, 0.04, 0.09, -0.08, -1.14, -2.08, -2.23], "lengths_angstrom": {"Si109–H255": [2.84, 2.7, 2.3, 1.85, 1.54, 1.48, 1.49], "Si174–N239": [2.43, 2.45, 2.46, 2.36, 2.14, 1.96, 1.92], "Si174–H254": [3.73, 3.1, 2.55, 2.17, 1.63, 1.47, 1.47], "Si181–H254": [3.97, 3.48, 2.9, 2.63, 2.61, 2.83, 2.9], "H254–H255": [0.75, 0.75, 0.76, 0.85, 1.35, 1.87, 2.06]}}}, "hydrogen's_vibrations_in_r²SCAN": {"moving_atoms_with_all_others_held": ["H254", "H255"], "harmonic_modes_per_cm": {"start": [318, 394, 459, 516, 681, 4175], "top": ["248i", 348, 487, 607, 779, 3927], "end": [744, 835, 893, 909, 2049, 2241]}, "zero_point_energy_to_add_eV": {"barrier": {"H": -0.024, "D": -0.017}, "reverse_barrier": {"H": -0.094, "D": -0.067}, "reaction_energy": {"H": 0.07, "D": 0.049}}}, "rates": {"about": "Estimates as (kT/h) exp(−barrier/kT), with any zero-point term above, and with no entropy or tunnelling. They are for atoms that already lie as at that end, so the supply of a reactant isn't in them. A barrier under 0.15 eV has none, nor has a path with no top between its ends, or an end that is held or that lies over a dip. The isotope ratio is from the harmonic partition functions of the modes above. An error of 0.1 eV is a factor of 18 at 125 °C, and of 6 at 400 °C.", "reverse at 125 °C": {"log10_per_second": {"HSE06": -15.3, "HISS": -18.7, "r²SCAN": -15.0}, "spread_in_decades": 3.7, "rate_over_that_with_D_for_every_moving_H": 1.8}, "reverse at 400 °C": {"log10_per_second": {"HSE06": -3.5, "HISS": -5.5, "r²SCAN": -3.4}, "spread_in_decades": 2.1, "rate_over_that_with_D_for_every_moving_H": 1.4}}, "electrons_in_HSE06": {"gap of Si, eV": 1.13, "start": {"iao_charges": {"H254": -0.06, "H255": 0.05, "Si109": 0.71, "Si174": 0.66, "Si181": 1.42}, "localised orbitals over the valence edge of Si": [{"eV": 0.57, "spin": "both", "filling": 0.0, "largest_shares": {"Si109": 0.39}}]}, "top": {"iao_charges": {"H254": 0.0, "H255": 0.03, "Si109": 0.74, "Si174": 0.66, "Si181": 1.43}, "localised orbitals over the valence edge of Si": [{"eV": 0.74, "spin": "both", "filling": 0.0, "largest_shares": {"Si109": 0.36}}]}, "end": {"iao_charges": {"H254": -0.14, "H255": -0.16, "Si109": 0.57, "Si174": 1.21, "Si181": 1.42}}}, "ends_in_HSE06": {"start": [{"atom": "H254", "bonds_angstrom": {"H255": 0.753}}, {"atom": "H255", "bonds_angstrom": {"H254": 0.753}}, {"atom": "Si109", "bonds_angstrom": {"N219": 1.747, "Si100": 2.368, "Si105": 2.423}, "bond_angles_degrees": [114.3, 118.8, 123.2]}, {"atom": "Si174", "bonds_angstrom": {"N212": 1.791, "N226": 1.801}, "bond_angles_degrees": [107.9]}, {"atom": "Si181", "bonds_angstrom": {"N230": 1.689, "N218": 1.723, "N245": 1.791, "N239": 1.861}, "bond_angles_degrees": [98.9, 102.4, 104.7, 106.3, 114.5, 126.2]}], "end": [{"atom": "H254", "bonds_angstrom": {"Si174": 1.468}}, {"atom": "H255", "bonds_angstrom": {"Si109": 1.486}}, {"atom": "Si109", "bonds_angstrom": {"H255": 1.486, "N219": 1.802, "Si100": 2.372, "Si105": 2.414}, "bond_angles_degrees": [99.0, 101.8, 104.3, 110.7, 115.5, 121.5]}, {"atom": "Si174", "bonds_angstrom": {"H254": 1.468, "N226": 1.729, "N212": 1.737, "N239": 1.919}, "bond_angles_degrees": [86.9, 105.0, 105.4, 115.9, 120.2, 123.3]}, {"atom": "Si181", "bonds_angstrom": {"N230": 1.692, "N218": 1.711, "N245": 1.784, "N239": 2.037}, "bond_angles_degrees": [98.3, 102.8, 103.2, 105.9, 107.5, 134.7]}]}, "near_atoms_in_HSE06_angstrom": {"start": {"H255": [0.0, 0.57, -0.3], "H254": [-0.22, 0.17, -0.9], "Si109": [-0.19, -2.28, -0.23], "N201": [0.38, 2.04, 1.02], "N245": [1.47, -0.39, 1.89], "Si105": [1.91, -1.6, -1.22], "Si183": [1.76, 1.37, 1.85], "Si100": [-2.11, -1.46, -1.35], "Si121": [-1.0, 2.02, 2.05], "Si181": [0.08, -0.62, 3.0], "Si95": [1.84, 0.57, -2.54], "Si110": [0.08, 3.29, -0.16], "Si92": [-2.03, 0.62, -2.58], "Si174": [-2.75, -0.46, 1.83], "N218": [-0.58, 0.95, 3.27], "H122": [-2.35, 2.13, 1.47], "N239": [-1.18, -1.99, 2.91], "N219": [-0.35, -3.69, 0.8], "Si163": [2.94, -1.11, 2.6], "N231": [1.86, 1.78, 3.6], "N212": [-4.25, -1.24, 1.24], "N230": [0.93, -0.91, 4.43], "Si115": [-4.09, -2.15, -0.28], "N226": [-2.95, -0.14, 3.59], "Si166": [2.09, 0.4, 4.69], "Si168": [-2.42, -1.67, 4.28], "Si112": [-0.15, -5.2, -0.22], "H134": [-3.42, -3.29, 2.4], "Si177": [0.33, -2.21, 5.37], "Si153": [-4.27, 0.93, 4.09], "Si161": [5.79, -1.18, 2.08]}, "top, those over 0.1 Å from the start": {"H255": [0.0, 0.0, 0.0], "H254": [-0.73, -0.11, 0.2]}, "end, those over 0.1 Å from the start": {"H255": [-0.28, -1.09, 0.94], "H254": [-2.0, 0.01, 1.07], "Si109": [-0.19, -2.15, -0.09], "N245": [1.63, -0.34, 1.94], "Si100": [-2.04, -1.53, -1.44], "Si121": [-0.92, 2.04, 1.98], "Si181": [0.16, -0.6, 2.91], "Si174": [-2.7, -0.77, 2.1], "H122": [-2.27, 2.08, 1.38], "N239": [-1.38, -1.93, 2.85], "Si163": [3.05, -1.07, 2.64], "N212": [-4.14, -1.35, 1.31], "N226": [-2.91, -0.13, 3.69], "Si168": [-2.44, -1.68, 4.4], "H134": [-3.51, -3.36, 2.5]}}, "other_routes_in_r²SCAN": ["Its top lies 0.39 eV over the given one's, and in it Si109–Si181 also breaks, Si109–H255 also forms, Si181–N239 also forms, Si109–H254 doesn't change as named and Si181–H255 doesn't change as named."], "run_times": ["r²SCAN relaxation in our DFT code (253 atoms): 48 s on 16 vCPUs (AMD EPYC).", "r²SCAN single point with a search for lower states in our DFT code, 4 runs (253 to 254 atoms): 81 to 283 s each on 16 vCPUs (AMD EPYC).", "sketches of the reaction's routes from a model of springs: 4 s on 2 vCPUs (AMD EPYC).", "searches for saddles and their ends with a learned potential, and not DFT (254 atoms): 60 s on one shared H100.", "r²SCAN single point in our DFT code, 3 runs (254 atoms): 33 to 41 s each on 16 vCPUs (AMD EPYC).", "r²SCAN relaxation of a reaction's end in our DFT code, 6 runs (254 atoms): 70 to 127 s each on 16 vCPUs (AMD EPYC).", "search of the reaction's routes with the learned potential PET-MAD (254 atoms): 744 s on 16 vCPUs (Intel Xeon).", "r²SCAN elastic band in our DFT code, 2 runs (254 atoms): 736 to 1,521 s each on 16 vCPUs (AMD EPYC).", "HSE06 relaxation in our DFT code (253 atoms): 280 s on 16 vCPUs (AMD EPYC).", "HSE06 single point with a search for lower states in our DFT code (253 atoms): 389 s on 32 vCPUs (AMD EPYC).", "HSE06 relaxation of a reaction's end in our DFT code (254 atoms): 21 s on one H200.", "HSE06 relaxation of a reaction's end in our DFT code (254 atoms): 13 s on one H100.", "HSE06 elastic band in our DFT code (254 atoms): 86 s on one H100.", "HSE06 single point with a search for lower states in our DFT code, 3 runs (254 atoms): 29 to 38 s each on one H200.", "HISS single point with a search for lower states in our DFT code (254 atoms): 63 s on one H100.", "HISS single point with a search for lower states in our DFT code (253 atoms): 376 s on 32 vCPUs (AMD EPYC).", "HISS single point with a search for lower states in our DFT code, 2 runs (254 atoms): 54 to 55 s each on one H200.", "r²SCAN displacements of hydrogen in our DFT code, 3 runs (254 atoms): 255 to 361 s each on 16 vCPUs (AMD EPYC)."]}